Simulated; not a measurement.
{"formula": "Ga4As3P", "space_group": "P-43m", "property": "point defect", "of": {"defect": "C on As's site"}, "method": {"name": "HSE06 supercell at one k-point, with the atoms held where r²SCAN left them after a search in PBEsol, and corrected for its size", "program": "VASP 6.6.1, with our DFT code for the band gap and the permittivities, and pydefect 0.10.1 for the correction", "known_error": "Only two deep acceptors' levels were checked, which were 0.06 and 0.13 eV deeper than measured."}, "notes": ["Charges from +1 to −1 were calculated, in a supercell of 48 atoms whose images lie 9.7 Å apart. There, at one mean-value k-point, away from Γ, VASP relaxed eight defect structures with PBEsol, and then, with r²SCAN, the best at each charge that the defect held. A relaxation stops, often at its first step in the second functional, once it is predicted to gain under 4 meV more in the first or 8 meV in the second, and that gain is counted. One that runs out of steps may have up to 50 meV left. The size correction (after Kumagai and Oba) uses a static permittivity of 12.9.", "Only the nearest neighbours are listed, so longer bonds may be left out.", "A shallow level's depth isn't the hybrid's own, since the model takes its mass and permittivity from the study in r²SCAN.", "The remaining notes are on the crystal's structure and ground state.", "The gap in r²SCAN is typically 20 to 30% too narrow, by our tests."], "caution": "Some of these results are doubtful; see the notes after them.", "values": {"host_band_gap_eV": 1.67, "stable_charges": [0, -1], "transition_levels": [{"charges": "0/-1", "above_valence_band_eV": 0.04, "below_conduction_band_eV": 1.63, "kind": "shallow acceptor"}]}, "structure": {"cell": {"a": 5.611}, "sites": [["Ga", "4e", 0.2457, 0.2457, 0.2457], ["As", "3c", 0, 0.5, 0.5], ["P", "1a", 0, 0, 0]], "relaxed_in": "r²SCAN", "starting_structure": "an ordered model of a disordered alloy, made by putting other elements into a structure from the Materials Project or the Crystallography Open Database and relaxing it with the learned potential PET-OMat"}, "ground_state": {"method": "r²SCAN", "program": "our DFT code", "energy_above_hull_meV_per_atom": 5, "magnetic_order": "none"}, "notes_on_the_results": {"notes": ["VASP then ran HSE06 on two of the defect's structures and on the perfect cell, with the atoms held. Those are the states that were stable in r²SCAN or might become so, and the hybrid hasn't tested any other charge. The valence-band top is the perfect cell's highest level, moved by r²SCAN's step from its k-point to the true top, and the gap of 1.7 eV is HSE06's by our DFT code.", "As the Fermi level rises through the gap, the defect's charge goes from 0 to −1. (0/−1) is shallow: no deeper state of its hole was found, and a hydrogen-like model with a calculated band mass of 0.45 free-electron masses binds it by roughly 0.037 eV. No positive state was found to be stable in the gap.", "Counting from the valence-band top, the study from r²SCAN's energies, in the same gap, has (0/−1) shallow, about 0.037 eV from the valence-band top by a hydrogen-like model.", "At a charge of −1, it has 4 Ga at 2.04 Å, where As had 4 Ga at 2.44 Å.", "In HSE06 some of the charge is in a band at a charge of 0, so that state is left out.", "These further numbers aren't settled. A state at a charge of 0 isn't counted, since some of the charge is in a band. If it is counted, then by HSE06's own states, at 0 and −1, (0/−1) lies 0.35 eV inside the valence band. The energy of so spread a hole depends on the cell. At its one k-point, the perfect crystal's highest filled level lies 0.69 eV below the valence-band top, and the hole gains up to 0.12 eV by exchange with itself."]}, "run_times": {"this_property": ["Our DFT code, r²SCAN single point (8 atoms, 54 k-points): 6 s on 4 vCPUs (AMD EPYC).", "Our DFT code, HSE06 single point with band energies (8 atoms, 5×5×5 k-mesh, bands at 2 k-points): 35 s on 16 vCPUs (AMD EPYC).", "Our DFT code, r²SCAN single point with band energies (8 atoms, 5×5×5 k-mesh, bands at 4 k-points): 7 s on 4 vCPUs (AMD EPYC).", "Our DFT code, r²SCAN DFPT Γ-point phonons, permittivity and Born charges with their ground state (8 atoms, 128 k-points, 432-point k-mesh for the density and further k-points of its own for the field's response): 66 s on 16 vCPUs (AMD EPYC).", "pydefect, finite-size charge corrections, 8 runs: 2 to 3 s each on 4 vCPUs, summing to 18 s.", "Its runs, timed or not, include those on the perfect crystal, and the semilocal search for the defect's structures."]}}